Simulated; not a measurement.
{"kind": "the pinning of a ferroelectric domain wall by a point defect", "material": "PbTiO₃", "phase": "the tetragonal perovskite (P4mm), whose non-polar parent is cubic", "condition": "a bulk crystal with a and b held at SrTiO₃'s measured lattice constant (doi:10.1007/s002690000103) and c relaxed, as in an epitaxial film", "wall": "180° wall on (100)", "defect": "Ba in place of Pb, neutral", "site": "at (0, 0, 0) of the non-polar parent's cell", "method": "Plane-wave PAW DFT at 0 K, with no applied field and no zero-point energy, in our DFT code, whose builds are named with the runs below. The main method is r²SCAN+rVV10, on whose forces the structures were relaxed. The periodic cell has 180 sites and two walls, and is 35 Å long. Its vectors are held at the clean cell's, midway through a step. The defect repeats every 7.8 Å along the wall, one to 65 Å², and every energy is for that area. One wall was put at 4 places, 3.9 Å apart. At each, the defect began on its own site, wherever the switching had carried that, and its diffusion wasn't searched. Deep in a domain the defect lies 11.7 Å or more from either wall. Each time DFT relaxed it, the learned potential PET-MAD then relaxed 11 shaken copies, and DFT tried the lowest other forms that it found, and those from the wall's other places, if any. A wall's stated distance leaves out any slide or lean of under a fifth of a step. At its lowest place, the host's moves and any empty site count from a clean cell whose wall lies only about there, which can shift them by 0.1 Å or more. A climbing elastic band joins each place to the next. It began on the clean wall's path, and on another too where PET-MAD found a lower one from other orders of the moving rows. The wall was held flat, so that all the rows of atoms in one plane reverse together, and PET-MAD proposed the band's steps. A wall that moves row by row meets lower barriers. The values in r²SCAN, PBEsol, LDA and HSE06 are single points on the main method's structures, which tend to agree better than separate relaxations would. In one test such points' barriers in the LDA and HSE06 changed by 15 mJ/m² with the cell's length, or about a fifth of a typical 180° wall's. Our DFT code's energies are on a shifted 3×3×1 k-mesh, where the relaxations and the images of the bands had 2×2×1, at a cutoff of 540 eV (510 in HSE06). Its search for lower electronic states was on for each of those points, which were closed shells, without spin.", "numerical_checks": "For 55 cases in AlN, GaN and ZnO, a cell of 1.5 or 2 times the area, with longer columns, changed 54 bindings by 0.012 eV on average (7% of their mean size, and 0.15 eV at most, though some under 0.04 eV rose by half or more), and one by 0.22 eV, or 46% (GaN's N vacancy with a charge of +3, which took another form in the wider cell). But the barrier through the defect, less the clean wall's, fell in 46 of the 47 that have one, on average by about 100% of its mean size, and in nine enough to change its sign. For three defects in PbTiO₃, at 2.25 times the area, those two changes were 27% and 87%. For six at HfO₂'s Pbca wall, at twice the area, they were 7% and 104%, and for a charged vacancy the second changed sign. At another of HfO₂'s (010) walls three bindings fell by 8 to 38%, most for a charged vacancy that had held the wall partway through a step. So barriers, and such bindings, hold only for the cell that is named. Other walls of fluorites, and the niobates, hadn't been compared so. In 16 cases VASP's bindings on the same structures differed by 4% on average. Three times as many shaken copies changed none of 15 defects in AlN, HfO₂ and PbTiO₃ by over 1 meV, but shakes can miss a lower form altogether. Only fluorites can have had such starts, and the method says if they did. ", "series": ["The 180° wall on (100), in PbTiO₃, a bulk crystal with a and b held at SrTiO₃'s measured lattice constant (doi:10.1007/s002690000103) and c relaxed, as in an epitaxial film, with a defect at (0, 0, 0) of the non-polar parent's cell, in a supercell of 180 sites, changing the defect"], "lab_check": "No measured barrier or binding energy was found, nor any directly measured wall energy, so those are unchecked. The check on walls' widths was missed. In the main method PbTiO₃'s 90° wall has a width 2ξ of 3.5 Å, against 10 to 15 Å imaged at room temperature (65 to 77% less), and its energy of 70 mJ/m² is 40% above an estimate from those images (both as quoted in arXiv:cond-mat/0109257). Its 180° wall on SrTiO₃'s lattice goes from −90% to +90% in 1.4 cells, against 2 to 3 (arXiv:2209.01912). BaTiO₃'s 90° wall couldn't be compared, since its unstrained tetragonal phase is unstable at 0 K. PbTiO₃'s c/a is 1.086 in the main method and 1.167 in plain r²SCAN, against 1.064 at room temperature (2 and 10% more; doi:10.1107/S2052520616005114). Fe paired with an oxygen vacancy pins walls more than Nb does, as the hardening of PZT suggests (PMC5458888).", "frame": "The wall lies in the xy plane, with the domain A above it and B below, and a step moves it upwards, so that B grows. From the non-polar parent, A's cations are shifted against its anions towards +x, and B's towards −x, and at a 90° wall both towards +z as well. A row is a line of atoms along x.", "meanings": "The binding energy is how far the lowest of the wall's places lies below the defect deep in the domain that it prefers. It's about zero or negative for a defect that repels the wall. The highest climb is the largest rise from any place to a later one as the wall passes, where steps beyond those calculated are taken to have the clean barrier.", "binding_energy_eV": {"r²SCAN+rVV10": 0.171, "r²SCAN": 0.172, "PBEsol": 0.149, "LDA": 0.155, "HSE06": 0.183}, "energy_deep_in_B_less_that_deep_in_A_eV": {"r²SCAN+rVV10": 0.001, "r²SCAN": 0.001, "PBEsol": 0.001, "LDA": 0.002, "HSE06": 0.002}, "clean_wall's_barrier_eV": {"r²SCAN+rVV10": 0.335, "r²SCAN": 0.349, "PBEsol": 0.336, "LDA": 0.379, "HSE06": 0.417}, "barrier_of_the_step_through_the_defect_upwards_and_downwards_eV": {"r²SCAN+rVV10": [0.398, 0.258], "r²SCAN": [0.412, 0.271], "PBEsol": [0.388, 0.265], "LDA": [0.428, 0.3], "HSE06": [0.49, 0.341]}, "highest_climb_to_pass_the_defect_upwards_and_downwards_eV": {"r²SCAN+rVV10": [0.506, 0.506], "r²SCAN": [0.521, 0.52], "PBEsol": [0.486, 0.485], "LDA": [0.536, 0.534], "HSE06": [0.602, 0.6]}, "agreement": "The methods agree on the sign of the defect's binding energy to the wall, and span 19% of the largest value. Every method puts the barrier of the step through the defect, as the mean of its two directions, less the clean wall's within 0.02 of zero. The methods agree on the sign of the highest climb to pass the defect, in the harder direction, less the clean wall's barrier, and span 19% of the largest value.", "as_the_wall_passes": {"states": ["defect deep in A", "wall 3.9 Å below the defect", "top of band 1", "wall 0.0 Å below the defect", "top of band 2", "wall 3.9 Å above the defect", "top of band 3", "wall 7.8 Å above the defect", "defect deep in B"], "energies_eV": {"r²SCAN+rVV10": [0.0, -0.032, 0.226, -0.171, 0.227, -0.031, 0.325, 0.001, 0.001], "r²SCAN": [0.0, -0.032, 0.239, -0.172, 0.24, -0.031, 0.338, 0.001, 0.001], "PBEsol": [0.0, -0.027, 0.238, -0.149, 0.239, -0.026, 0.327, 0.002, 0.001], "LDA": [0.0, -0.031, 0.271, -0.155, 0.272, -0.028, 0.367, 0.003, 0.002], "HSE06": [0.0, -0.035, 0.306, -0.183, 0.307, -0.034, 0.405, 0.002, 0.002]}}, "in_r²SCAN+rVV10": {"clean_wall_energy_mJ_per_m2": 177, "single_domain": {"lattice_Å": {"a": 3.905, "c": 4.133}, "tensile_stress_GPa": {"a": 1.4, "c": 0.0}, "change_of_polarisation_as_the_wall_passes_by_Berry_phases_µC_per_cm2": 180.6}, "deep_in_A": {"Ba in place of Pb": {"distances_to_the_nearest_counter_ions_Å": [2.74, 2.74, 2.75, 2.75, 2.78, 2.78], "Bader_charge": 1.58}, "furthest_move_of_a_host_atom": "O, by 0.06 Å"}, "deep_in_B": {"Ba in place of Pb": {"distances_to_the_nearest_counter_ions_Å": [2.74, 2.74, 2.75, 2.75, 2.78, 2.78], "Bader_charge": 1.58}, "furthest_move_of_a_host_atom": "O, by 0.06 Å"}, "at_the_lowest_of_the_wall's_places": {"Ba in place of Pb": {"distances_to_the_nearest_counter_ions_Å": [2.77, 2.77, 2.78, 2.78, 2.81, 2.81], "Bader_charge": 1.58}, "furthest_move_of_a_host_atom": "Pb, by 0.12 Å"}}, "from_the_last_filled_level_to_the_first_empty_one_on_the_k-mesh_deep_in_A_deep_in_B_and_at_the_lowest_place_eV": {"r²SCAN+rVV10": [2.44, 2.44, 2.42], "HSE06": [3.33, 3.33, 3.3], "with_the_walls_and_no_defect": {"r²SCAN+rVV10": 2.45, "HSE06": 3.34}}, "structure_in_r²SCAN+rVV10": {"about": "The atoms within 3.9 Å of the defect at the lowest of the wall's places, in Å from it.", "atoms": ["Ba 0.000 0.000 0.000", "O 0.123 1.962 -1.950", "O -0.127 1.968 1.946", "O 1.956 -0.034 1.977", "O -1.958 -0.036 -1.977", "O 0.127 -2.018 -1.945", "O -0.129 -2.023 1.941", "O 2.082 1.910 0.005", "O -2.104 1.895 0.001", "O 2.034 -2.032 0.014", "O -2.059 -2.017 -0.006", "O 2.165 -0.036 -1.950", "O -2.166 -0.035 1.958", "Ti 1.926 1.974 -1.951", "Ti 1.939 -1.955 -1.963", "Ti -1.927 1.975 1.955", "Ti -1.939 -1.956 1.965", "Ti -2.233 -1.945 -1.945", "Ti 2.236 -1.942 1.950", "Ti 2.227 1.964 1.945", "Ti -2.223 1.972 -1.944", "Pb 0.057 -3.828 0.028"]}, "run_times": ["r²SCAN+rVV10 relaxation of the unit cell in our DFT code, with starts or steps proposed by the learned potential PET-MAD, and its Berry phases, 2 runs (5 atoms): 31 to 37 s each on 8 vCPUs (AMD EPYC).", "r²SCAN+rVV10 relaxations and elastic bands of a clean wall in our DFT code, with starts or steps proposed by the learned potential PET-MAD (45 atoms): 1,074 s on 8 vCPUs (AMD EPYC).", "r²SCAN+rVV10 single points in our DFT code, with a search for lower electronic states (45 atoms): 263 s on 8 vCPUs (AMD EPYC).", "r²SCAN+rVV10 relaxations and elastic bands of the clean wall in the defect's cell, in our DFT code, with starts or steps proposed by the learned potential PET-MAD (180 atoms): 1,959 s on 16 vCPUs (AMD EPYC).", "r²SCAN+rVV10 relaxations of the defect with the wall at one place, in our DFT code, with starts or steps proposed by the learned potential PET-MAD, 6 runs (180 atoms): 278 to 494 s each on 16 vCPUs (AMD EPYC).", "r²SCAN+rVV10 relaxations in our DFT code, where the defect's forms at the wall's places differed, from each other's: 7 s on 16 vCPUs (Intel Xeon).", "r²SCAN+rVV10 elastic bands of one step of the wall, in our DFT code, with starts or steps proposed by the learned potential PET-MAD, 3 runs (180 atoms): 1,097 to 1,551 s each on 16 vCPUs (AMD EPYC, Intel Xeon).", "r²SCAN+rVV10 single points in our DFT code, with a search for lower electronic states, 2 runs (180 atoms): 2,057 to 3,622 s each on 16 vCPUs (AMD EPYC, Intel Xeon 6975P-C).", "r²SCAN single points in our DFT code, with a search for lower electronic states, 2 runs (180 atoms): 1,977 to 3,263 s each on 16 vCPUs (AMD EPYC, Intel Xeon 6975P-C).", "PBEsol single points in our DFT code, with a search for lower electronic states, 2 runs (180 atoms): 911 to 1,201 s each on 16 vCPUs (Intel Xeon, Intel Xeon 6975P-C).", "LDA single points in our DFT code, with a search for lower electronic states, 2 runs (180 atoms): 327 to 1,155 s each on 16 vCPUs (AMD EPYC, AMD EPYC 9755).", "HSE06 single points in our DFT code, with a search for lower electronic states, 2 runs (180 atoms): 246 to 433 s each on one H100."]}